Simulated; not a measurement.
{"formula": "Cr3C2", "space_group": "Cmcm", "property": "shifts of the vibrations at Γ with pressure", "method": {"name": "harmonic modes at Γ, from force constants by displacements in r²SCAN, in cells with 2% less and more volume, with the shape and atoms relaxed, in the same magnetic order", "program": "The DFT code, with our own scripts for the modes and their slopes", "known_error": "In our only test on a metal, Sb, the slope was nearly twice the measured one, while in 14 insulators without moments, half of 62 measured slopes, all under 10 cm⁻¹ per GPa, were met within 0.4."}, "notes": ["A Grüneisen parameter is −d ln ν/d ln V, and a slope is that times the frequency over the bulk modulus, both at zero pressure and 0 K.", "In our tests, two codes' Grüneisen parameters differed by up to 0.15 for lines above 170 cm⁻¹, and mostly by up to 0.4 for those from 90 to 150, and none under 90 was compared. For a line near 90 cm⁻¹ that pressure softens fast, they were −5.9 and −4.4.", "In our tests on 20 non-magnetic metals in r²SCAN, 1.5 times the k-points along each axis changed the highest line's Grüneisen parameter by 3% or less in 18, and by 10 and 14% in the other two.", "The k-points can move a metal's low modes far: in our tests a denser mesh raised one by half in one metal, and made a large imaginary one real in another.", "The remaining notes are on the crystal's structure and ground state.", "A real form can lie above another if it is made at high pressure or temperature. DFT can also misrank two forms, as r²SCAN puts rutile above anatase, and hcp Co above bcc.", "r²SCAN puts the magnetic metals Cr, Fe and Co too low in energy beside many of their compounds, so one that has been made can seem unstable, most of all where that element is among its competing phases.", "r²SCAN can give a metal moments that are too large, or that the real one lacks, and can choose the wrong order."], "caution": "Some of these results are doubtful; see the notes after them.", "structure": {"cell": {"a": 2.823, "b": 9.227, "c": 7.023}, "sites": [["Cr", "4c", 0, 0.102, 0.25], ["Cr", "8f", 0, 0.36, 0.0694], ["C", "4a", 0, 0, 0], ["C", "4c", 0, 0.7457, 0.25]], "relaxed_in": "r²SCAN", "starting_structure": "a calculated one from the Materials Project"}, "values": {"highest_mode_slope_cm-1_per_GPa": 2.0, "highest_mode_gruneisen_parameter": 0.7, "least_gruneisen_parameter_of_modes_from_50_cm-1": -0.29, "modes": [{"frequency_cm-1": 166, "symmetry": "Au", "allowed_in": "neither Raman nor infrared", "gruneisen_parameter": 1.6, "slope_cm-1_per_GPa": 1.2, "kinetic_energy_and_motion": "Cr 91%"}, {"frequency_cm-1": 173, "symmetry": "B3g", "allowed_in": "Raman", "gruneisen_parameter": 1.59, "slope_cm-1_per_GPa": 1.2, "kinetic_energy_and_motion": "Cr 97%"}, {"frequency_cm-1": 177, "symmetry": "B1u", "allowed_in": "infrared", "gruneisen_parameter": 1.17, "slope_cm-1_per_GPa": 0.9, "kinetic_energy_and_motion": "Cr 88%"}, {"frequency_cm-1": 187, "symmetry": "B2u", "allowed_in": "infrared", "gruneisen_parameter": -0.29, "slope_cm-1_per_GPa": -0.2, "kinetic_energy_and_motion": "Cr 88%"}, {"frequency_cm-1": 215, "symmetry": "B1g", "allowed_in": "Raman", "gruneisen_parameter": 1.74, "slope_cm-1_per_GPa": 1.6, "kinetic_energy_and_motion": "Cr 98%"}, {"frequency_cm-1": 228, "symmetry": "B1g", "allowed_in": "Raman", "gruneisen_parameter": 1.39, "slope_cm-1_per_GPa": 1.4, "kinetic_energy_and_motion": "Cr 93%"}, {"frequency_cm-1": 230, "symmetry": "Ag", "allowed_in": "Raman", "gruneisen_parameter": 0.83, "slope_cm-1_per_GPa": 0.8, "kinetic_energy_and_motion": "Cr 91%"}, {"frequency_cm-1": 240, "symmetry": "B3u", "allowed_in": "infrared", "gruneisen_parameter": 1.71, "slope_cm-1_per_GPa": 1.8, "kinetic_energy_and_motion": "Cr 95%"}, {"frequency_cm-1": 249, "symmetry": "B2g", "allowed_in": "Raman", "gruneisen_parameter": 1.47, "slope_cm-1_per_GPa": 1.6, "kinetic_energy_and_motion": "Cr 100%"}, {"frequency_cm-1": 274, "symmetry": "B1u", "allowed_in": "infrared", "gruneisen_parameter": 4.79, "slope_cm-1_per_GPa": 5.6, "kinetic_energy_and_motion": "C 83%, Cr 17%; stretches Cr–C"}, {"frequency_cm-1": 291, "symmetry": "B1u", "allowed_in": "infrared", "gruneisen_parameter": 0.61, "slope_cm-1_per_GPa": 0.8, "kinetic_energy_and_motion": "Cr 85%"}, {"frequency_cm-1": 296, "symmetry": "B3g", "allowed_in": "Raman", "gruneisen_parameter": 3.18, "slope_cm-1_per_GPa": 4.0, "kinetic_energy_and_motion": "Cr 52%, C 48%"}, {"frequency_cm-1": 306, "symmetry": "Ag", "allowed_in": "Raman", "gruneisen_parameter": 1.48, "slope_cm-1_per_GPa": 1.9, "kinetic_energy_and_motion": "Cr 100%"}, {"frequency_cm-1": 322, "symmetry": "B2u", "allowed_in": "infrared", "gruneisen_parameter": 1.35, "slope_cm-1_per_GPa": 1.9, "kinetic_energy_and_motion": "Cr 92%"}, {"frequency_cm-1": 331, "symmetry": "B3g", "allowed_in": "Raman", "gruneisen_parameter": 0.9, "slope_cm-1_per_GPa": 1.3, "kinetic_energy_and_motion": "Cr 62%, C 38%"}, {"frequency_cm-1": 353, "symmetry": "B3g", "allowed_in": "Raman", "gruneisen_parameter": 1.42, "slope_cm-1_per_GPa": 2.1, "kinetic_energy_and_motion": "Cr 90%"}, {"frequency_cm-1": 391, "symmetry": "Ag", "allowed_in": "Raman", "gruneisen_parameter": 0.82, "slope_cm-1_per_GPa": 1.4, "kinetic_energy_and_motion": "Cr 97%"}, {"frequency_cm-1": 479, "symmetry": "B2u", "allowed_in": "infrared", "gruneisen_parameter": 1.98, "slope_cm-1_per_GPa": 4.1, "kinetic_energy_and_motion": "C 91%; stretches Cr–C"}, {"frequency_cm-1": 577, "symmetry": "Ag", "allowed_in": "Raman", "gruneisen_parameter": 1.01, "slope_cm-1_per_GPa": 2.5, "kinetic_energy_and_motion": "C 88%; stretches Cr–C"}, {"frequency_cm-1": 605, "symmetry": "B2u", "allowed_in": "infrared", "gruneisen_parameter": 1.3, "slope_cm-1_per_GPa": 3.4, "kinetic_energy_and_motion": "C 82%, Cr 18%; stretches Cr–C"}, {"frequency_cm-1": 607, "symmetry": "B1u", "allowed_in": "infrared", "gruneisen_parameter": 1.99, "slope_cm-1_per_GPa": 5.2, "kinetic_energy_and_motion": "C 85%, Cr 15%; stretches Cr–C"}, {"frequency_cm-1": 615, "symmetry": "B3u", "allowed_in": "infrared", "gruneisen_parameter": 1.39, "slope_cm-1_per_GPa": 3.7, "kinetic_energy_and_motion": "C 91%; stretches Cr–C"}, {"frequency_cm-1": 619, "symmetry": "B1g", "allowed_in": "Raman", "gruneisen_parameter": 1.39, "slope_cm-1_per_GPa": 3.7, "kinetic_energy_and_motion": "C 91%; stretches Cr–C"}, {"frequency_cm-1": 664, "symmetry": "B3u", "allowed_in": "infrared", "gruneisen_parameter": 0.64, "slope_cm-1_per_GPa": 1.8, "kinetic_energy_and_motion": "C 90%; stretches Cr–C"}, {"frequency_cm-1": 669, "symmetry": "B1u", "allowed_in": "infrared", "gruneisen_parameter": 1.58, "slope_cm-1_per_GPa": 4.5, "kinetic_energy_and_motion": "C 92%; stretches Cr–C"}, {"frequency_cm-1": 674, "symmetry": "B2u", "allowed_in": "infrared", "gruneisen_parameter": 1.17, "slope_cm-1_per_GPa": 3.4, "kinetic_energy_and_motion": "C 94%; stretches Cr–C"}, {"frequency_cm-1": 675, "symmetry": "Au", "allowed_in": "neither Raman nor infrared", "gruneisen_parameter": 0.7, "slope_cm-1_per_GPa": 2.0, "kinetic_energy_and_motion": "C 91%; stretches Cr–C"}], "bulk_modulus_GPa": 234, "percent_change_of_axes_for_1_percent_of_volume": {"a": 0.29, "b": 0.3, "c": 0.41}}, "measured": ["Measured on Cr3C2 (Pnma): bulk modulus 292 GPa (powder, synchrotron XRD in a diamond anvil cell to 44.5 GPa)."], "ground_state": {"method": "r²SCAN", "program": "dft", "energy_above_hull_meV_per_atom": 27, "magnetic_order": "antiferromagnetic"}, "notes_on_the_results": {"notes": ["If it's really a metal, free electrons largely hide the infrared lines.", "Its stability wasn't tested further by a spectrum from frozen waves.", "The remaining notes are on the crystal's structure and ground state.", "The crystal lies 27 meV per atom above another structure of this formula, a measured one (COD 9009906) in space group Pnma."]}, "run_times": {"this_property": ["r²SCAN relaxation in a fixed cell, 6 runs (20 atoms, 480 k-points, spin-polarised): from 29 s (2 steps) to 60 s (4 steps) on 16 vCPUs (AMD EPYC), summing to 4.0 min.", "r²SCAN finite-difference Γ-point phonons with their ground state, 3 runs (20 atoms, 480 k-points, spin-polarised): 43 to 48 min each on 16 vCPUs (AMD EPYC), summing to 2.3 h.", "Together these used 37 vCPU-hours."]}}